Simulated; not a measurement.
{"formula": "Cs2Li2CeO4", "space_group": "C2/m", "property": "refractive index and optical absorption", "method": {"name": "r²SCAN by independent particles, moved to HSE06's gap, without excitons, local fields, phonons or spin–orbit coupling", "program": "dft", "known_error": "In our tests on 54 crystals with direct gaps over 1.2 eV, it missed the refractive index measured below the gap by 3% on average, while Abbe numbers were about a quarter too high, and absorption near the edge was often only half the measured."}, "notes": ["r²SCAN misplaces the f levels of Ce, so the transitions from or to them are unreliable.", "The onsets share the error of HSE06's gap. In our three tests on gaps that end in an empty f level, HSE06 without spin–orbit coupling lay 0 to 1.1 eV above the measured optical gap.", "Coordinates of k are in the reciprocal axes of the conventional cell.", "The remaining notes are on the crystal's structure and ground state.", "The gap in r²SCAN is typically 20 to 30% too narrow, by our tests."], "caution": "Some of these results are doubtful; see the notes after them.", "values": {"refractive_index_at_long_wavelengths": 1.89, "electronic_permittivity": 3.59, "refractive_index_at_589_nm": 1.94, "refractive_index_at_589_nm_by_polarisation": {"nearly perpendicular to the ab plane": 1.88, "along b": 1.96, "at 7° from a": 1.97}, "birefringence_at_long_wavelengths": 0.084, "birefringence_at_589_nm": 0.095, "abbe_number": 29, "onset_of_direct_absorption_at_1_per_μm_eV": 4.32, "onset_above_band_gap_eV": 0.23, "onset_of_direct_absorption_at_10_per_μm_eV": 4.56, "direct_absorption_at_589_nm_per_μm": 0, "efficiency_of_an_ideal_solar_cell_0.5_μm_thick_by_direct_absorption_percent": 0.0}, "structure": {"cell": {"a": 12.782, "b": 3.612, "c": 6.92, "beta": 109.87}, "sites": [["Cs", "4i", 0.1454, 0, 0.5805], ["Li", "4i", 0.3188, 0, 0.0176], ["Ce", "2a", 0, 0, 0], ["O", "4i", 0.1861, 0, 0.1081], ["O", "4i", 0.4799, 0, 0.1949]], "relaxed_in": "r²SCAN", "starting_structure": "a calculated one from the Alexandria database"}, "ground_state": {"method": "r²SCAN", "program": "dft", "energy_above_hull_meV_per_atom": 0, "magnetic_order": "none"}, "notes_on_the_results": {"notes": ["Every transition is moved up by 1.60 eV, which makes the least direct gap 4.14 eV, as in HSE06. The band gap in HSE06 is 4.10 eV, and without phonons nothing is absorbed between the two.", "The transition across r²SCAN's least direct gap, at the zone-boundary point k = (0, 0, 0.5), is forbidden or nearly so: its Kane energy 2|p|²/m is under 0.01 eV. No transition at that point up to 3.0 eV higher has a mean Kane energy of 1 eV.", "Some polarisation reaches 1 per μm at 4.31 eV, and at 4.42 eV all of them do, a spread of 0.12 eV. The first polarisation lies along b and the last at 15° from a, 90° apart.", "Up to 11 eV, the mean ε₂, smoothed by 0.1 eV, has peaks of 2.4 at 6.4 eV, 2.6 at 7.2 eV and 4.0 at 9.8 eV.", "Spin–orbit coupling, which is left out, narrows the band gap by 0.07 eV, and may move the onsets by as much."]}, "run_times": {"this_property": ["HSE06 single point with band energies (9 atoms, 80 k-points, bands at 4 k-points): 74 s on 16 vCPUs (AMD EPYC).", "r²SCAN single point with independent-particle optics (9 atoms, 108 k-points, 73 bands, k·p interpolation between the k-points): 34 s on 4 vCPUs (AMD EPYC).", "r²SCAN single point with independent-particle optics (9 atoms, 108 k-points, 1 k-point for the optics, 28 empty bands): 13 s on 4 vCPUs (AMD EPYC).", "Together these used 23 vCPU-minutes."]}}